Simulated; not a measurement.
{"formula": "Fr2NaBiI6", "space_group": "Fm-3m", "property": "Bader charges", "method": {"name": "r²SCAN+rVV10, with Bader's analysis of the density", "program": "our DFT code", "known_error": "In our tests on over 100 crystals, our DFT code's and VASP's mean charges of an element differed by 0.01 e in the median, and by about 0.3 e at most, in perchlorates, where our DFT code's match a calculation with all the electrons."}, "notes": ["A Bader charge is not an oxidation state: in a salt it's usually smaller, and in an alloy it also counts how the atoms share the space.", "Our own script averages the atoms' charges, and gives any maximum of the density on a bond between two like atoms of a non-metal or metalloid to those atoms.", "The values leave out spin–orbit coupling.", "The remaining notes are on the crystal's structure and ground state.", "Nearly all the compounds of Fr from which the hull is built are copies of like elements' compounds, so a missing competing phase is likelier than usual.", "Without spin–orbit coupling, the gap in r²SCAN+rVV10 of a compound of Pb, Bi or Po can be far wider than the real one, as it is in PbTe and Bi₂Te₃.", "With spin–orbit coupling a gap in r²SCAN+rVV10 is usually too narrow, so it needn't be nearer the real one than the gap without."], "values": {"mean_charges_e": {"Fr": 0.86, "Na": 0.86, "Bi": 1.24, "I": -0.64}, "mean_basin_volumes_Å3": {"Fr": 49.2, "Na": 9.4, "Bi": 23.4, "I": 54.0}}, "structure": {"cell": {"a": 12.23}, "sites": [["Fr", "8c", 0.25, 0.25, 0.25], ["Na", "4a", 0, 0, 0], ["Bi", "4b", 0.5, 0.5, 0.5], ["I", "24e", 0.2509, 0, 0]], "relaxed_in": "r²SCAN+rVV10", "starting_structure": "a guess, made by putting other elements into another crystal's structure, with its cell estimated from like compounds, by learned potentials and a fit to DFT's volumes"}, "ground_state": {"method": "r²SCAN+rVV10", "program": "our DFT code", "energy_above_hull_meV_per_atom": 26, "magnetic_order": "none"}, "run_times": {"this_property": ["Our DFT code, r²SCAN+rVV10 single point with Bader charges (10 atoms, 5×5×5 k-mesh): 40 s on 4 vCPUs (Intel Xeon)."]}}